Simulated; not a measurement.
{"formula": "Y3InO6", "space_group": "Cmc2_1", "property": "electric field gradients and quadrupole couplings", "method": {"name": "r²SCAN", "program": "dft", "known_error": "In our tests on 74 crystals, 83 quadrupole couplings of various elements lay typically 10% from the measured ones, and within 25% four times in five, though small ones can be far off."}, "notes": ["The gradients are for atoms at rest. Vzz is the tensor's principal value of largest size. A coupling is the size of eQVzz/h, for the isotope's tabulated quadrupole moment Q (Stone, IAEA, INDC(NDS)-0833, 2021). A site's number counts its element's sites in the structure's order.", "Spin–orbit coupling is left out, which can move the gradients at and beside In. In our tests it moved some heavy elements' by next to nothing, and Bi's in Bi₂Se₃ by over half.", "The remaining notes are on the crystal's structure and ground state.", "The gap in r²SCAN is typically 20 to 30% too narrow, by our tests."], "structure": {"cell": {"a": 8.9, "b": 11.124, "c": 5.56}, "sites": [["Y", "4a", 0, 0.1009, 0], ["Y", "8b", 0.1969, 0.3927, 0.0539], ["In", "4a", 0, 0.3209, 0.5692], ["O", "4a", 0, 0.2806, 0.2146], ["O", "4a", 0, 0.4756, 0.7862], ["O", "8b", 0.1608, 0.0187, 0.2756], ["O", "8b", 0.1637, 0.2349, 0.7743]], "relaxed_in": "r²SCAN", "starting_structure": "a calculated one from the Alexandria database"}, "values": {"sites": {"Y1": {"Vzz_1e21_V_per_m2": -1.19, "asymmetry": 0.58}, "Y2": {"Vzz_1e21_V_per_m2": 9.32, "asymmetry": 0.78}, "In": {"Vzz_1e21_V_per_m2": -13.8, "asymmetry": 0.12, "Vzz_axis": "towards a neighbouring O", "isotope": "115In", "quadrupole_coupling_size_MHz": 257, "highest_NQR_line_MHz": 42.7}, "O1": {"Vzz_1e21_V_per_m2": 8.59, "asymmetry": 0.0, "isotope": "17O", "quadrupole_coupling_size_MHz": 5.32, "highest_NQR_line_MHz": 1.6}, "O2": {"Vzz_1e21_V_per_m2": 5.69, "asymmetry": 0.33, "isotope": "17O", "quadrupole_coupling_size_MHz": 3.52, "highest_NQR_line_MHz": 1.04}, "O3": {"Vzz_1e21_V_per_m2": -0.82, "asymmetry": 0.08, "isotope": "17O", "quadrupole_coupling_size_MHz": 0.508, "highest_NQR_line_MHz": 0.152}, "O4": {"Vzz_1e21_V_per_m2": 5.95, "asymmetry": 0.19, "isotope": "17O", "quadrupole_coupling_size_MHz": 3.69, "highest_NQR_line_MHz": 1.1}}}, "ground_state": {"method": "r²SCAN", "program": "dft", "energy_above_hull_meV_per_atom": 57, "magnetic_order": "none"}, "notes_on_the_results": {"notes": ["Among the atoms of In, Vzz lies along 2 different directions.", "By Löwdin's projections, In's p orbital along the axis of Vzz holds 0.45 electrons, and the two across it 0.41 each on average. These counts move charge from anions to cations, so they compare only between sites with like neighbours, and to about 0.03 electron. In our tests an imbalance of under 0.2 electron followed the gradient poorly.", "The remaining notes are on the crystal's structure and ground state.", "Another structure of this formula, one built by analogy in space group R-3, lies 49 meV per atom below the crystal."]}, "run_times": {"this_property": ["r²SCAN single point with electric field gradients (20 atoms, 180 k-points): 11 s on 16 vCPUs (AMD EPYC).", "r²SCAN single point (20 atoms, 180 k-points): 20 s on 16 vCPUs (AMD EPYC).", "Together these used 8.3 vCPU-minutes."]}}